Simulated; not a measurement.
{"formula": "Mg4B6O13", "space_group": "I-43m", "property": "Seebeck coefficient against doping and temperature", "of": {"carriers": "holes"}, "method": {"name": "Boltzmann equation at a constant relaxation time, on r²SCAN's bands with spin–orbit coupling", "program": "The DFT code and BoltzTraP2 26.3.1", "known_error": "In our only tests with gaps over 1 eV in r²SCAN, on three oxides and TiCoSb, whose gaps reach 2.2 eV, it fell short of all 14 measured coefficients, typically by a third."}, "notes": ["BoltzTraP2 interpolated the bands from 64 k-points that symmetry leaves distinct, and misses further points near the edges by about 2 meV.", "Each mass is that of one parabolic band with as many holes and the same conductivity or Seebeck coefficient.", "While one sign of carrier conducts, the coefficient depends on how the relaxation time changes with energy, and not on its length. The second set of values has scattering in proportion to the density of states, which in doped crystals missed measurements by more, nearly always falling short, and sometimes had the wrong sign.", "Doping only moves the Fermi level in the static crystal's bands, which is crude at 10²¹ per cm³. Phonon drag and polarons are left out, and whether the crystal can be so doped or so heated isn't calculated.", "The remaining notes are on the crystal's structure and ground state.", "The gap in r²SCAN is typically 20 to 30% too narrow, by our tests."], "caution": "Some of these results are doubtful; see the notes after them.", "structure": {"cell": {"a": 7.48}, "sites": [["Mg", "8c", 0.1552, 0.1552, 0.1552], ["B", "12d", 0.25, 0.5, 0], ["O", "2a", 0, 0, 0], ["O", "24g", 0.1408, 0.1408, 0.4164]], "relaxed_in": "r²SCAN", "starting_structure": "a guess, made by putting other elements into another crystal's structure, and relaxing or resizing it with learned potentials"}, "values": {"net_doping_per_cm3": [1e+18, 1e+19, 1e+20, 1e+21], "seebeck_coefficient_microvolt_per_K": {"300 K": [825, 627, 428, 230], "600 K": [865, 666, 468, 268], "900 K": [893, 694, 496, 297]}, "seebeck_coefficient_with_scattering_by_density_of_states_microvolt_per_K": {"300 K": [814, 616, 418, 225], "600 K": [876, 678, 479, 281], "900 K": [908, 710, 512, 313]}, "conductivity_over_relaxation_time_1e18_per_ohm_m_s": {"300 K": [0.0046, 0.046, 0.46, 4.4], "600 K": [0.0034, 0.034, 0.34, 3.3], "900 K": [0.0028, 0.028, 0.28, 2.7]}, "fermi_level_below_the_valence_band_top_eV": {"300 K": [-0.2, -0.14, -0.08, -0.01], "600 K": [-0.44, -0.32, -0.2, -0.08], "900 K": [-0.69, -0.51, -0.33, -0.15]}, "conductivity_mass_in_electron_masses": {"300 K": [6.1, 6.1, 6.1, 6.3], "600 K": [8.2, 8.2, 8.2, 8.5], "900 K": [10, 10, 10, 10]}, "seebeck_mass_in_electron_masses": {"300 K": [13, 13, 13, 12], "600 K": [8.9, 8.9, 8.8, 8.5], "900 K": [7.3, 7.3, 7.3, 7.1]}, "highest_power_factor_over_relaxation_time_1e10_W_per_m_K2_s": {"300 K": 23, "600 K": 24, "900 K": 24}, "doping_at_that_power_factor_per_cm3": {"300 K": 1e+21, "600 K": 1e+21, "900 K": 1e+21}, "seebeck_coefficient_at_that_power_factor_microvolt_per_K": {"300 K": 230, "600 K": 268, "900 K": 297}, "gap_of_these_bands_eV": 5.57}, "ground_state": {"method": "r²SCAN", "program": "dft", "energy_above_hull_meV_per_atom": 19, "magnetic_order": "none"}, "notes_on_the_results": {"notes": ["The holes are so heavy that they may hop rather than move in bands, which the calculation assumes.", "The bands have a gap of 5.57 eV, against a gap of 5.57 eV without spin–orbit coupling.", "Within 0.3 eV of their top, the valence bands have maxima at N (6 valleys), at P (one valley, 0.04 eV lower), at H (one valley, 0.06 eV lower), at Γ (one valley, 0.21 eV lower) and further off at other points. Valleys with a barrier of under 15 meV between them count as one.", "The highest power factor is sought among the dopings of 10¹⁷ to 10²¹ per cm³ that give the coefficient the carriers' own sign, and leave the Fermi level within 0.5 eV of the gap. At 300, 600 and 900 K it is still rising at one of those limits."]}, "run_times": {"this_property": ["r²SCAN+SOC single point with band energies, 3 runs (23 atoms, 4×4×4 k-mesh): from 6 s (bands at 8 k-points) to 23 s (bands at 80 k-points) on 16 vCPUs, summing to 44 s.", "BoltzTraP2, band interpolation and Boltzmann transport (23 atoms, 24 bands, 64 irreducible k-points): 8 s on 4 vCPUs (AMD EPYC).", "BoltzTraP2, band interpolation and search for valleys (23 atoms, 24 bands, 64 irreducible k-points): 2 s on 4 vCPUs (AMD EPYC).", "Together these used 12 vCPU-minutes."]}}